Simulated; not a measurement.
{"formula": "AgMgPO4", "space_group": "I-4", "property": "relaxed structure and formation energy", "method": {"name": "r²SCAN", "program": "dft", "known_error": "On oxides and halides in our tests, it missed measured formation enthalpies by 0.07 eV per atom and volumes by 1% on average. Its competing phases and elements may have used any of our builds. Put on one zero, their energies agreed within 0.13 meV per atom in nine of ten, but about one magnetic run in fifty ended in another state."}, "notes": ["A learned potential took the relaxation's first steps, and DFT finished it. No distortion of lower symmetry was looked for, except any that an order of spins or orbitals brings, so the crystal may be unstable against one.", "The hull is built from a list of measured and predicted phases of these elements, in the same method. Most of those were relaxed by a learned potential and then loosely by DFT, which in a few left the potential's cell as it was.", "In our tests the cohesive energies of 22 transition metals missed by 0.4 eV per atom on average, and a compound carries its elements' errors in proportion.", "The formation energy is relative to fcc Ag, hcp Mg, black P (measured enthalpies usually start from red P or else from white P, which lies higher) and O₂ molecules.", "r²SCAN puts Cu's and Ag's filled d levels too high, so such a compound's gap is typically 0.8 to 1.5 eV too narrow, and can close."], "structure": {"cell": {"a": 5.133, "c": 7.637}, "sites": [["Ag", "2a", 0, 0, 0], ["Mg", "2b", 0, 0, 0.5], ["P", "2c", 0, 0.5, 0.25], ["O", "8g", 0.133, 0.2917, 0.3646]], "relaxed_in": "r²SCAN", "before_relaxation": {"source": "a calculated one from the Alexandria database", "space_group": "I-4", "cell": {"a": 5.194, "c": 7.74}, "sites": [["Ag", "2a", 0, 0, 0], ["Mg", "2b", 0, 0, 0.5], ["P", "2c", 0, 0.5, 0.25], ["O", "8g", 0.1319, 0.2918, 0.3642]]}}, "values": {"formation_energy_eV_per_atom": -2.206, "energy_above_hull_meV_per_atom": 38, "cohesive_energy_eV_per_atom": 4.97, "band_gap_eV": 2.8, "gap_is_direct": false, "least_direct_gap_eV": 3.27, "density_g_per_cm3": 3.75, "volume_Å3_per_atom": 14.37, "magnetic_order": "none", "dimensions_of_bonding": 3, "is_polar": false, "nearest_neighbours_Å": {"P–O": 1.54, "Mg–O": 1.94, "Ag–O": 2.4}, "neighbours": {"Ag": "4 O at 2.40 Å [AgO₄, with angles of 101 and 129°]", "Mg": "4 O at 1.94 Å [MgO₄ tetrahedron, angles 106 to 116°]", "P": "4 O at 1.54 Å", "O": "1 P at 1.54 Å, 1 Mg at 1.94 Å and 1 Ag at 2.40 Å"}, "shortest_distances_of_other_pairs_Å": {"Ag–Mg": 3.63}, "lowest_mixture_of_other_formulas": [{"formula": "Mg3(PO4)2", "space_group": "P2_1/c", "share_of_atoms": 0.619, "formation_energy_eV_per_atom": -2.855, "structure_is_from": "the Materials Project"}, {"formula": "Ag3PO4", "space_group": "C2/c", "share_of_atoms": 0.381, "formation_energy_eV_per_atom": -1.234, "structure_is_by_analogy": true}], "energy_above_that_mixture_meV_per_atom": 32}, "notes_on_the_results": {"notes": ["Through its 4 O, Ag shares corners with 4 Mg and 4 P. Through its 4 O, Mg shares corners with 4 Ag and 4 P. Through its 4 O, P shares corners with 4 Ag and 4 Mg.", "The crystal lies 38 meV per atom above another structure of this formula, one built by analogy with a form of AgCoPO₄, in space group P-1. That structure has a formation energy of −2.244 eV per atom and 11.6 Å³ per atom, and is listed with 28 atoms in its primitive cell. On its own mesh of k-points, that structure's gap is 2.4 eV in r²SCAN.", "The Ag₃PO₄ in the mixture lies 12 meV per atom below a measured form, which is in space group P-43n (COD 1007043).", "No moments survive from a start with parallel spins.", "The band gap is indirect, from the zone-boundary point k = (0, 0, 1) to Γ. The least direct gap lies at Γ. Here k is in the reciprocal axes of the conventional cell."]}, "run_times": {"relaxation_and_ground_state": ["The learned potential PET-MAD, first guess at the structure, which DFT may not use (7 atoms): 16 s on 4 vCPUs (AMD EPYC).", "r²SCAN single point, 2 runs (7 atoms): 10 s (400 k-points) and 11 s (5×5×5 k-mesh, spin-polarised) on 4 vCPUs (AMD EPYC).", "r²SCAN relaxation (7 atoms, 5×5×5 k-mesh, 5 steps): 12 s on 4 vCPUs (AMD EPYC).", "r²SCAN single point with band energies, 2 runs (7 atoms, 5×5×5 k-mesh): 6 s (bands at 7 k-points) and 12 s (bands at 78 k-points) on 4 vCPUs (AMD EPYC).", "Together these used 4.5 vCPU-minutes."]}}